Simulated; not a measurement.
{"formula": "YAu3Zn3", "space_group": "R-3", "property": "orbital make-up of the electronic states", "method": {"name": "r²SCAN, with Löwdin's projections of the states", "program": "our DFT code", "known_error": "In our tests on 61 crystals, our DFT code and VASP agreed within 0.05 eV on a centre and 1 point on a share nine times in ten, but another choice of orbitals often changes a share by 10 to 60% of itself, and typically moves a centre by 0.1 eV, or by 0.3 for an early metal's d and 0.7 for a metal's p."}, "notes": ["Our DFT code projects the states on free atoms' orbitals, made orthogonal by Löwdin's method, and our own script averages over energy, so counts and shares are approximate.", "A shell's centre is the mean energy of the middle 80% of its filled states, over all its element's atoms, and its marks are the means around their 10% and 90% points. Its count includes its share of the bonds, so a formally empty shell has one too.", "In our tests against measurement (in arXiv:1505.05245 and arXiv:2007.11150), r²SCAN put the d states of Zn and Cd 1.6 to 3.2 eV too high.", "Energies are from the Fermi level, and states are counted down to −12 eV, or −17 for Y 4d and Zn 3d. A shell may have gaps between its marks, so its centre is a mean and needn't be a level. Weight in a distant band can pull a mark far out, and the centre too.", "Densities of states are of both spins, and are converged to about 5%, except beside narrow peaks and in dips. Those at the Fermi level are averaged over about 0.1 eV, so beside a steep edge they take in its tail.", "The d shell of Y is wide enough to take in part of the neighbours' states, so its weight in the filled states and at the Fermi level can be too high.", "These states are calculated without spin–orbit coupling, which would split Au 5d."], "caution": "Some of these results are doubtful; see the notes after them.", "structure": {"cell": {"a": 6.94, "c": 18.625}, "sites": [["Y", "6c", 0, 0, 0.1616], ["Au", "18f", 0.0036, 0.243, 0.5691], ["Zn", "18f", 0.0196, 0.4176, 0.374]], "relaxed_in": "r²SCAN", "starting_structure": "a calculated one from the Alexandria database"}, "values": {"filled_shells": {"Y 4d": {"electrons_per_atom": 2.4, "centre_eV": -2.92, "lower_mark_eV": -6.6, "upper_mark_eV": -0.4}, "Au 5d": {"electrons_per_atom": 9.7, "centre_eV": -5.15, "lower_mark_eV": -6.7, "upper_mark_eV": -4.0}, "Zn 3d": {"electrons_per_atom": 10.0, "centre_eV": -7.71, "lower_mark_eV": -8.1, "upper_mark_eV": -6.9}}, "states_at_the_fermi_level_per_eV_per_atom": 0.27, "mean_states_per_eV_per_atom_in_ranges_from_the_fermi_level": {"−1.5 to 0 eV": 0.31, "−0.3 to 0 eV": 0.24, "0 to 0.3 eV": 0.26, "0 to 1.5 eV": 0.38}, "shares_at_the_fermi_level_percent": {"Y 4d": 33, "Au 5d": 7, "Zn 3d": 1, "the rest": 60}, "states_at_the_fermi_level_per_eV_per_atom_of_its_element": {"Y 4d": 0.61, "Au 5d": 0.044, "Zn 3d": 0.004}}, "ground_state": {"method": "r²SCAN", "program": "our DFT code", "energy_above_hull_meV_per_atom": 74, "magnetic_order": "none"}, "notes_on_the_results": {"notes": ["Within 1.5 eV of the Fermi level the density of states, per eV and atom and averaged over about 0.1 eV, is highest (0.55) at +1.20 eV. Within 1.5 eV of the Fermi level it is lowest (0.23) at −0.20 eV.", "The rest of the states lies in shells that aren't named, such as most elements' outer s, or in no orbital, as between the atoms. At the Fermi level it is so large that the named shells are a poor description. Most metals' empty p shells aren't projected on, so their neighbours' counts and shares take in part of that weight."]}, "run_times": {"this_property": ["Our DFT code, r²SCAN single point with density of states (14 atoms, 6×6×6 k-mesh, 12×12×12 k-mesh for the density of states): 31 s on 16 vCPUs (AMD EPYC)."]}}